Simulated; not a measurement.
{"formula": "CaLa3", "space_group": "P4/mmm", "property": "relaxed structure and formation energy", "method": {"name": "r²SCAN", "program": "our DFT code", "known_error": "On alloys and other crystals with few anions or none in our tests, it missed measured formation enthalpies by 0.05 eV per atom and volumes by 1.5% on average. Its competing phases and elements may have used any of our builds. Put on one zero, their energies agreed within 0.13 meV per atom in nine of ten, but about one magnetic run in fifty ended in another state."}, "notes": ["A learned potential took the relaxation's first steps, and DFT finished it. No distortion of lower symmetry was looked for, except any that an order of spins or orbitals brings, so the crystal may be unstable against one.", "The hull is built from a list of measured and predicted phases of these elements, in the same method. Most of those were relaxed by a learned potential and then loosely by DFT, which in a few left the potential's cell as it was.", "The states at the Fermi level are averaged over about 0.1 eV.", "A label such as La1 counts that element's sites, in the structure's order.", "The formation energy is relative to fcc Ca and double hcp La."], "caution": "Some of these results are doubtful; see the notes after them.", "structure": {"cell": {"a": 3.774, "c": 11.063}, "sites": [["Ca", "1a", 0, 0, 0], ["La", "1b", 0, 0, 0.5], ["La", "2h", 0.5, 0.5, 0.2661]], "relaxed_in": "r²SCAN", "before_relaxation": {"source": "a calculated one from the Alexandria database", "space_group": "P4/mmm", "cell": {"a": 3.747, "c": 10.826}, "sites": [["Ca", "1a", 0, 0, 0], ["La", "1b", 0, 0, 0.5], ["La", "2h", 0.5, 0.5, 0.2672]]}}, "values": {"formation_energy_eV_per_atom": 0.021, "energy_above_hull_meV_per_atom": 21, "cohesive_energy_eV_per_atom": 3.45, "band_gap_eV": 0.0, "states_at_fermi_level_per_eV_per_atom": 1.19, "unenhanced_sommerfeld_coefficient_mJ_per_K2_per_mol_of_atoms": 2.8, "density_g_per_cm3": 4.81, "volume_Å3_per_atom": 39.38, "magnetic_order": "antiferromagnetic", "kind_of_order_is_decided_in_this_method": true, "net_moment_μB_per_formula_unit": 0.0, "dimensions_of_bonding": 3, "is_polar": false, "nearest_neighbours_Å": {"La–La": 3.72, "Ca–Ca": 3.77}, "neighbours": {"Ca": "4 Ca at 3.77 Å and 8 La at 3.97 Å [cuboctahedron]", "La1": "12 La (8 at 3.72 and 4 at 3.77 Å) [cuboctahedron]", "La2": "8 La (4 at 3.72 and 4 at 3.77 Å) and 4 Ca at 3.97 Å [cuboctahedron]"}, "lowest_mixture_of_other_formulas": [{"formula": "La", "share_of_atoms": 0.75}, {"formula": "Ca", "share_of_atoms": 0.25}], "energy_above_that_mixture_meV_per_atom": 21}, "repeats": [{"of": "relaxation and ground state", "report": ["VASP relaxed CaLa₃ again in r²SCAN, from our DFT code's structure and magnetic order, with VASP's own PAW files and energies of the elements. Our DFT code's values are in brackets.", "It has space group P4/mmm, with a = 3.774 Å (3.774 Å), c = 11.062 Å (11.063 Å), and no atom shifted by more than 0.003 Å within the cell.", "Formation energy: 0.021 eV per atom (0.021).", "Volume: 39.40 Å³ per atom (39.38).", "Gap: 0.00 eV (0.00).", "Largest site moment: 0.10 μB (0.10).", "The repeat started only from the ground state's magnetic order, so it doesn't test which order is lowest."], "run_times": {"this_calculation": ["The learned potential PET-OMat, finite-difference Hessian to precondition DFT's relaxation (8 atoms): 8 s on 4 vCPUs (AMD EPYC)."]}}], "notes_on_the_results": {"notes": ["Another structure of this formula, one from Alexandria in space group R-3m, lies 9 meV per atom above the crystal.", "Only some starts reach its moments, and DFT often gives such a metal moments that the real one lacks, so this one's may not be real."]}, "run_times": {"relaxation_and_ground_state": ["The learned potential PET-MAD, first guess at the structure, which DFT may not use (4 atoms): 11 s on 4 vCPUs (AMD EPYC).", "Our DFT code, r²SCAN single point, 21 runs: from 6 s (4 atoms, 288 k-points, light settings) to 41 s (8 atoms, 144 k-points, spin-polarised, light settings) on 4 vCPUs, summing to 7.7 min.", "Our DFT code, r²SCAN single point (8 atoms, 144 k-points, spin-polarised, light settings): 16 s on 16 vCPUs (AMD EPYC).", "Our DFT code, r²SCAN relaxation, 2 runs (4 atoms, 256 k-points, spin-polarised, 6 steps): 27 to 32 s each on 4 vCPUs (AMD EPYC).", "Our DFT code, r²SCAN relaxation, 4 runs: from 15 s (4 atoms, 1,352 k-points, 5 steps) to 61 s (8 atoms, 768 k-points, spin-polarised, 4 steps) on 16 vCPUs, summing to 2.2 min.", "Our DFT code, r²SCAN single point with band energies (8 atoms, 768 k-points, bands at 162 k-points, spin-polarised): 80 s on 16 vCPUs (AMD EPYC).", "Together these used 96 vCPU-minutes."]}}